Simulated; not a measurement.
{"formula": "MnCo2", "space_group": "Fd-3m", "property": "electric field gradients and quadrupole couplings", "method": {"name": "r²SCAN", "program": "dft", "known_error": "In our tests on 74 crystals, none a known magnet or with a U, 83 quadrupole couplings lay typically 10% from the measured ones, but small ones can be far off, and in four salts with nearly degenerate d orbitals Fe's Mössbauer splittings were mostly 1.6 to 3 times too large."}, "notes": ["The gradients are for atoms at rest. Vzz is the tensor's principal value of largest size. A coupling is the size of eQVzz/h, for the isotope's tabulated quadrupole moment Q (Stone, IAEA, INDC(NDS)-0833, 2021).", "The gradients are those of the magnetic state, whose order, uneven filling of the orbitals or slight distortion can give a site a gradient or an asymmetry that the structure's symmetry forbids. Where it makes a site's atoms differ, the largest is given. An NQR line leaves out the hyperfine field of that order, which would split it.", "The remaining notes are on the crystal's structure and ground state.", "r²SCAN puts the magnetic metals Cr, Fe and Co too low in energy beside many of their compounds, so one that has been made can seem unstable, most of all where that element is among its competing phases.", "r²SCAN can give a metal moments that are too large, or that the real one lacks, and can choose the wrong order.", "r²SCAN's large moments on Mn made several metals' volumes over 5% too large in our tests."], "caution": "The crystal's structure or ground state is in some doubt; see the notes after the results.", "values": {"sites": {"Mn": {"Vzz_1e21_V_per_m2": 0.0}, "Co": {"Vzz_1e21_V_per_m2": -2.04, "asymmetry": 0.0, "Vzz_axis": "along ⟨111⟩", "isotope": "59Co", "quadrupole_coupling_size_MHz": 20.7, "highest_NQR_line_MHz": 4.44}}}, "structure": {"origin_choice": 2, "cell": {"a": 6.652}, "sites": [["Mn", "8a", 0.125, 0.125, 0.125], ["Co", "16d", 0.5, 0.5, 0.5]], "relaxed_in": "r²SCAN", "starting_structure": "a calculated one from the Open Quantum Materials Database"}, "ground_state": {"method": "r²SCAN", "program": "dft", "energy_above_hull_meV_per_atom": 66, "magnetic_order": "ferromagnetic"}, "notes_on_the_results": {"notes": ["Among the atoms of Co, Vzz lies along 4 different directions.", "By Löwdin's projections, Co's d orbitals hold 7.78 electrons, and dxy + dx²−y² − (dxz + dyz)/2 − dz² is +0.08, with z along the axis of Vzz. These counts move charge from anions to cations, so they compare only between sites with like neighbours, and to about 0.03 electron. A positive imbalance makes Vzz more positive, but uneven p orbitals, which aren't counted, often outweigh it.", "The remaining notes are on the crystal's structure and ground state.", "The crystal lies 66 meV per atom above another structure of this formula, one from our own calculations in space group Cmmm."]}, "run_times": {"this_property": ["r²SCAN single point with electric field gradients (6 atoms, 5,488 k-points, spin-polarised): 26 s on 16 vCPUs (Intel Xeon).", "r²SCAN single point with electric field gradients (6 atoms, 14×14×14 k-mesh, spin-polarised): 67 s on 4 vCPUs (Intel Xeon).", "r²SCAN single point (6 atoms, 11×11×11 k-mesh, spin-polarised): 34 s on 4 vCPUs (Intel Xeon).", "Together these used 14 vCPU-minutes."]}}